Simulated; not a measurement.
{"formula": "Ca2VO4Cl", "space_group": "Pbcm", "property": "point defect", "of": {"defect": "Li on Ca's site", "site": ["Ca", "4d", 0.3603, 0.528, 0.25]}, "method": {"name": "HSE06 supercell at one k-point, with the atoms held where r²SCAN left them after a search in PBEsol, and corrected for its size", "program": "VASP 6.6.1, with our DFT code for the band gap and the permittivities, and pydefect 0.10.1 for the correction", "known_error": "Only two deep acceptors' levels were checked, which were 0.06 and 0.13 eV deeper than measured; it binds localised holes less deeply than our study in r²SCAN, by up to 2 eV in the widest gaps."}, "notes": ["Only the nearest neighbours are listed, so longer bonds may be left out.", "In such a compound of V, HSE06's gap may be too wide as well as too narrow, and the levels' depths err with it.", "The remaining notes are on the crystal's structure and ground state.", "In our tests on thirteen oxides of pentavalent V, the gap in r²SCAN was from 13% narrower than the measured one to 30% wider, and more often wider."], "structure": {"cell": {"a": 6.291, "b": 7.13, "c": 11.036}, "sites": [["Ca", "4c", 0.1207, 0.25, 0], ["Ca", "4d", 0.3603, 0.528, 0.25], ["V", "4c", 0.6258, 0.25, 0], ["O", "8e", 0.2107, 0.5651, 0.0286], ["O", "8e", 0.464, 0.231, 0.624], ["Cl", "4d", 0.0146, 0.808, 0.25]], "relaxed_in": "r²SCAN", "starting_structure": "a measured one from the Crystallography Open Database"}, "values": {"host_band_gap_eV": 4.93, "stable_charges": [0, -1], "further_charges_may_be_stable": true, "transition_levels": [{"charges": "0/-1", "above_valence_band_eV": 0.81, "below_conduction_band_eV": 4.12}]}, "ground_state": {"method": "r²SCAN", "program": "our DFT code", "energy_above_hull_meV_per_atom": 0, "magnetic_order": "none"}, "notes_on_the_results": {"notes": ["Charges from +1 to −1 were calculated, in a supercell of 64 atoms whose images lie 9.5 Å apart. There, at one mean-value k-point, away from Γ, VASP relaxed ten defect structures with PBEsol, and then, with r²SCAN, the best at each charge that the defect held. A relaxation stops, often at its first step in the second functional, once it is predicted to gain under 4 meV more in the first or 8 meV in the second, and that gain is counted. One that runs out of steps may have up to 50 meV left. The size correction (after Kumagai and Oba) uses a static permittivity of 8.7 to 11.1 by axis. Of two sites it is on the one that is lowest at a charge of −1, by 0.11 eV in PBEsol. Its other charges were started only there, and on another site its levels may differ.", "VASP then ran HSE06 on two of the defect's structures and on the perfect cell, with the atoms held. Those are the states that were stable in r²SCAN or might become so, and the hybrid hasn't tested any other charge. The valence-band top is the perfect cell's highest level, moved by r²SCAN's step from its k-point to the true top, and the gap of 4.9 eV is HSE06's by our DFT code.", "As the Fermi level rises through the gap, the defect's charge goes from 0 to −1. (0/−1) lies 0.81 eV above the valence-band top and 4.12 eV below the conduction-band bottom. No positive state was found to be stable in the gap (but no starting structure put a second hole into the first one's distortion).", "Counting from the valence-band top, the study from r²SCAN's energies, in the same gap, has (0/−1) at 1.55 eV. That study's energy at a charge of 0 isn't plain r²SCAN's, whose self-interaction tends to spread a carrier. The trapped hole's energy is taken from its orbital, as calculated in the same structure without that carrier.", "At a charge of −1, it has 2 O at 1.98 Å and 1 Cl at 2.80 Å, where Ca had 6 O at 2.40 to 2.63 Å and 2 Cl at 2.83 to 2.95 Å (of which 4 O are now 2.85 to 2.93 Å away and 1 Cl is now 3.54 Å away), and lies 0.6 Å off the site. At a charge of 0, with one unpaired electron and 94% of the atoms' spin on two Cl, it has 4 O at 1.99 to 2.70 Å and 1 Cl at 2.75 Å, where Ca had 6 O at 2.40 to 2.63 Å and 2 Cl at 2.83 to 2.95 Å (of which 2 O are now 3.03 Å away and 1 Cl is now 3.33 Å away), and lies 0.6 Å off the site.", "With self-interaction taken out, the study in r²SCAN traps a hole 1.55 eV from the valence-band top, at a charge of 0. Methods can differ by half an eV or more on such a carrier, even on one structure."]}, "run_times": {"this_property": ["Our DFT code, r²SCAN single point (32 atoms, 24 k-points): 44 s on 4 vCPUs (Intel Xeon).", "Our DFT code, HSE06 single point with band energies (32 atoms, 12 k-points, bands at 1 k-point): 3.4 min on 16 vCPUs (Intel Xeon).", "Our DFT code, r²SCAN single point with band energies (32 atoms, 54 k-points, bands at 4 k-points): 11 s on 16 vCPUs (Intel Xeon).", "Our DFT code, r²SCAN DFPT Γ-point phonons, permittivity and Born charges with their ground state (32 atoms, 24 k-points, further k-points of its own for the field's response): 2.1 min on 16 vCPUs (Intel Xeon).", "pydefect, finite-size charge corrections, 18 runs: 2 to 3 s each on 4 vCPUs (AMD EPYC), summing to 46 s.", "Its runs, timed or not, include those on the perfect crystal, and the semilocal search for the defect's structures."]}}